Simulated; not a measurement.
{"formula": "PdCuAsO", "space_group": "P4/nmm", "property": "band gap", "method": {"name": "HSE06, without phonons or spin–orbit coupling", "program": "dft", "known_error": "In our tests HSE06 left no gap in two magnets that are measured to have one of about 1 eV or more."}, "notes": ["The calculation keeps the crystal's symmetry, so it could miss a gap that needs orbitals or charges to order, or atoms to pair."], "caution": "The crystal's structure or ground state is in some doubt; see the notes after the results.", "structure": {"origin_choice": 2, "cell": {"a": 3.914, "c": 8.674}, "sites": [["Pd", "2a", 0.75, 0.25, 0], ["Cu", "2c", 0.25, 0.25, 0.4692], ["As", "2c", 0.25, 0.25, 0.1727], ["O", "2b", 0.75, 0.25, 0.5]], "relaxed_in": "r²SCAN", "starting_structure": "a calculated one from the Open Quantum Materials Database"}, "values": {"band_gap_eV": 0.0, "sizes_of_the_largest_moments_within_atomic_spheres_μB": {"Cu": 0.7}}, "ground_state": {"method": "r²SCAN", "program": "dft", "energy_above_hull_meV_per_atom": 310, "band_gap_eV": 0.0, "magnetic_order": "antiferromagnetic"}, "notes_on_the_results": {"notes": ["The remaining notes are on the crystal's structure and ground state.", "Only some starts reach its moments, and DFT often gives such a metal moments that the real one lacks, so this one's may not be real."]}, "run_times": {"this_property": ["HSE06 single point with band energies (16 atoms, 75 k-points, bands at 12 k-points, spin-polarised): 26 min on 16 vCPUs (AMD EPYC).", "HSE06 single point with band energies (16 atoms, 75 k-points, bands at 12 k-points, spin-polarised): 9.3 min on 32 vCPUs (AMD EPYC).", "PBEsol+U single point, 2 runs (16 atoms, 8 k-points, spin-polarised): 12 to 16 s each on 4 vCPUs (AMD EPYC).", "PBEsol+U search for the lowest filling of the orbitals (16 atoms, 8 k-points, spin-polarised, light settings): 19 s on 4 vCPUs (AMD EPYC).", "Together these used 12 vCPU-hours."]}}